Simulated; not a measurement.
{"formula": "Sr4MgRh3O12", "space_group": "Im-3m", "property": "plasma frequency and Fermi velocity", "method": {"name": "r²SCAN", "program": "The DFT code and BoltzTraP2 26.3.1", "known_error": "In our tests on 28 metals, its plasma frequencies missed the measured ones by 13% in the median and were mostly too high, most of all in the magnets Fe and FeSn, at 1.7 and 2.6 times the measured."}, "notes": ["BoltzTraP2 interpolated the bands from 47 irreducible k-points. The sums over the Fermi surface are at 300 K, without spin–orbit coupling. The plasma frequency is Drude's, unscreened. All electrons are taken to have one mean free path λ, which isn't calculated. Correlations that make electrons heavier are left out.", "These are the figures of the magnetic order that is given, and can change much with that order.", "The remaining notes are on the crystal's structure and ground state.", "Without a U, r²SCAN can turn an insulating oxide or halide with moments into a metal.", "r²SCAN can give a metal moments that are too large, or that the real one lacks, and can choose the wrong order."], "caution": "The crystal's structure or ground state is in some doubt; see the notes after the results.", "structure": {"cell": {"a": 7.874}, "sites": [["Sr", "8c", 0.25, 0.25, 0.25], ["Mg", "2a", 0, 0, 0], ["Rh", "6b", 0, 0.5, 0.5], ["O", "12d", 0.25, 0, 0.5], ["O", "12e", 0.257, 0, 0]], "relaxed_in": "r²SCAN", "starting_structure": "a calculated one from the Alexandria database"}, "values": {"plasma_frequency_eV": 2.5, "rms_fermi_velocity_1e5_m_per_s": 3.12, "resistivity_times_mean_free_path_1e-16_ohm_m2": 34.0, "spin_polarisation_of_current_percent": 54}, "ground_state": {"method": "r²SCAN", "program": "dft", "energy_above_hull_meV_per_atom": 37, "magnetic_order": "ferromagnetic"}, "notes_on_the_results": {"notes": ["The mean plasma frequency is 2.19 eV for the majority spin and 1.20 eV for the minority spin, which add in squares. In these sums the two spins have 0.05 and 0.25 states per eV and atom, with root-mean-square velocities of 6.93 and 1.63 × 10⁵ m/s. With one relaxation time, the current's spin polarisation is 54%, in favour of the majority spin.", "The remaining notes are on the crystal's structure and ground state.", "The ground state leaves out spin–orbit coupling, which is strong on Rh, and can change or remove the moments, and with them the order and any gap."]}, "run_times": {"this_property": ["r²SCAN single point with band energies, 3 runs (20 atoms, 8×8×8 k-mesh, spin-polarised): from 13 s (bands at 20 k-points) to 39 s (bands at 320 k-points) on 16 vCPUs (AMD EPYC), summing to 70 s.", "BoltzTraP2, band interpolation and Boltzmann transport, 2 runs (20 atoms): 9 s (10 bands, 20 irreducible k-points) and 10 s (11 bands, 47 irreducible k-points) on 4 vCPUs (AMD EPYC).", "Together these used 20 vCPU-minutes."]}}